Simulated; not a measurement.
{"formula": "K2MnF6", "space_group": "Fm-3m", "property": "electronic permittivity and Born charges", "method": {"name": "HSE06 perturbation theory, with the ions held, on the structure from r²SCAN+U (U = 1.7 eV on Mn), in its magnetic order and averaged over that order's domains", "program": "dft", "known_error": "In our tests of HSE06 on 15 magnetic insulators, beside four in which it gave no value or didn't finish, the electronic permittivity was typically 6% from the measured one, and no crystal's mean error was much over 10%, except in two compounds of Eu, whose values were 20 and 51% too high."}, "notes": ["The indices and the reflectance, at normal incidence, hold well below the gap and above the vibrations, and the polarisability is by Clausius and Mossotti's relation.", "Tensors have x along a and y in the plane of a and b, and a Born tensor is that of the atom at its site's listed position, with a row for each direction of the field.", "The structure's stability wasn't tested in HSE06.", "The remaining notes are on the crystal's structure and ground state.", "In our tests on five chlorides and bromides, the gap in r²SCAN with a U was up to 1.5 eV too narrow. We have tested no fluoride, whose gap may be several eV too narrow.", "r²SCAN+U can choose the wrong magnetic order, or give one to a crystal that really has none."], "caution": "The crystal's structure or ground state is in some doubt; see the notes after the results.", "values": {"electronic_permittivity": 2.13, "refractive_index": 1.46, "principal_refractive_indices": [1.459, 1.459, 1.459], "birefringence": 0.0, "reflectance_below_the_gap": 0.035, "electronic_polarisability_Å3_per_formula_unit": 8.75, "electronic_permittivity_tensor": [[2.13, 0, 0], [0, 2.13, 0], [0, 0, 2.13]], "born_charges_e": [{"site": "K", "mean": 1.18}, {"site": "Mn", "mean": 3.24}, {"site": "F", "mean": -0.93, "tensor": [[-1.53, 0, 0], [0, -0.63, 0], [0, 0, -0.63]]}]}, "structure": {"cell": {"a": 8.123}, "sites": [["K", "8c", 0.25, 0.25, 0.25], ["Mn", "4a", 0, 0, 0], ["F", "24e", 0.2228, 0, 0]], "relaxed_in": "r²SCAN+U (U = 1.7 eV on Mn)", "starting_structure": "a calculated one from the Materials Project"}, "ground_state": {"method": "r²SCAN+U", "program": "dft", "energy_above_hull_meV_per_atom": 5, "magnetic_order": "antiferromagnetic", "kind_of_order_is_decided_in_this_method": false}, "notes_on_the_results": {"notes": ["The remaining notes are on the crystal's structure and ground state.", "The crystal lies 5 meV per atom above another structure of this formula, one built by analogy with a form of K₂TcF₆, in space group P-3m1.", "The magnetic order is undecided, since the lowest states are too close to rank with confidence.", "The gap depends on the order: in r²SCAN+U and on the same k-points, another state, with a net moment of 3.0 μB per formula unit, has a gap that is 0.08 eV narrower."]}, "run_times": {"this_property": ["HSE06 single point (18 atoms, 8 k-points, spin-polarised): 7 s on 16 vCPUs (AMD EPYC).", "HSE06 DFPT permittivity and Born charges with their ground state (18 atoms, 8 k-points, further k-points of its own for the field's response, spin-polarised): 2.4 min on 16 vCPUs (Intel Xeon).", "Together these used 40 vCPU-minutes."]}}